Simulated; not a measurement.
{"title": "Later ligand exchange, on α-cristobalite SiO₂(101) with 4.9 single silanols per nm²: first GaMe₃ binds at O–H and loses Me as CH₄; and in this step the grafted group loses Me as CH₄ to another O–H", "sort": "later ligand exchange", "process": "Steps of this sort occur in a precursor's half-cycle of atomic layer deposition. These molecules and this surface are one of many combinations that were calculated for comparison, and need not be a working process.", "equation": "O–H* + O–GaMe₂* → (O)₂GaMe* + CH₄", "notation": "A star marks what is bound to the surface. The atoms before a grafted atom count the surface's hydrogens that its ligands have taken, and it may be bonded to more. Me is methyl.", "surface": "α-cristobalite SiO₂(101) with 4.9 single silanols per nm², carrying the product of O–H* + GaMe₃ → O–GaMe₂* + CH₄. Its Ga atom is bonded to one O and one OH of the face's own", "molecules": ["GaMe₃, trimethylgallium (TMGa)", "CH₄, methane"], "series": [{"series": "on several surfaces: first GaMe₃ binds at X–H and loses Me as CH₄; and in this step the grafted group loses Me as CH₄ to another X–H", "what_changes": "the surface", "here": "α-cristobalite SiO₂(101) with 4.9 single silanols per nm²"}, {"series": "on α-cristobalite SiO₂(101) with 4.9 single silanols per nm²: first MMe₃ binds at O–H and loses Me as CH₄; and in this step the grafted group loses Me as CH₄ to another O–H", "what_changes": "the central atom M", "here": "Ga"}, {"series": "on α-cristobalite SiO₂(101) with 4.9 single silanols per nm²: GaMe₃ loses one Me after another, the first as it arrives from the gas", "what_changes": "the number of ligands already lost", "here": 1}], "method": {"slab": "The slab was cut from the bulk crystal, with two sheets of tetrahedra. Its lowest layers are held at the bulk's places, and their cut bonds are capped with H. Its top was annealed with the learned potential PET-MAD-S 1.6, and r²SCAN+rVV10 then chose among several forms. The cell has r²SCAN+rVV10's own lattice constants. For this record DFT relaxed all but the 40 held atoms of the slab's 120 (GaSi₃₂C₂H₂₁O₆₄), in a periodic cell of 12.86 by 12.86 Å at 99° (1.63 nm²) that is 25 Å high. Any DFT that went into making the slab beforehand, as for its lattice constants, was done in our DFT code, another plane-wave PAW code.", "dft": "Plane-wave PAW DFT in VASP 6.6.1, with a cutoff of 500 eV, the Γ point alone, Gaussian smearing of 0.01 eV and a dipole correction. Each gas is one molecule in a box, at the same cutoff. The PAW datasets are VASP's C_GW_new, Ga_d, H_GW, O_GW_new and Si, whose projectors are applied in real space on slabs. Structures were converged on r²SCAN+rVV10's own forces, to 0.03 eV/Å unless a doubt says otherwise, by our optimiser, in which a learned potential only chooses the next point. Each energy is then a single point from a fresh start, with its total moment held at a whole number. Where a closed shell on a slab had orbitals that polarise easily, or a narrow gap, a start with opposed moments was tried too, and a triplet if that won, if the gap was narrow or, in r²SCAN+rVV10, if one atom had filled and empty levels close together. A molecule with a small gap was tried at other total moments. Other methods began from r²SCAN+rVV10's moments, and on a slab kept an open shell's total. The lowest state is given, and that search can miss a lower one. The values in HSE06-D3(BJ), rev-vdW-DF2 and RPBE are such single points on r²SCAN+rVV10's structures, and not those methods' own minima or saddles. RPBE has no dispersion term, so can put a state that dispersion binds, as it does a large adsorbed molecule, far too high. Short launches in RPBE start each run, seed its spins, and print the charges of r²SCAN+rVV10's orbitals, which they then hold still. Their energies and forces, of which VASP can warn, aren't used.", "search": "Paths were searched with the potential PET-MAD (PET-MAD-S 1.6, learned from r²SCAN without spin), with D3(BJ) added. From 8 choices of reacting atoms it relaxed 204 poses with the bonds half made, tried to climb from 32 of them to saddles, and drove the bonds from 20 other starts, and found 48 paths, repeats included. The choices were of these sorts: at an OH bonded to one Ga and one Si, with that group's own hydrogen; at an OH bonded to one Si, with that group's own hydrogen; at an OH bonded to one Ga and one Si, with the proton of a neighbour, an OH bonded to one Si. A second learned potential made 156 further searches for saddles. 8 of the lowest paths were then tried in DFT. The record gives one that runs downhill from the gas if there is one, and otherwise the lowest, preferring those without side reactions. Each saddle has a negative curvature in DFT, and was followed down on both sides. A lower path, or another reaction altogether, may exist.", "clusters": "A value “on a cluster” is the slab's in HSE06-D3(BJ), plus the named method's less HSE06-D3(BJ)'s on C2H15GaO3Si2, which is cut from each structure around the reacting atoms, with H on its 7 cut bonds. A gas is its own cluster. Those runs are PySCF's, all-electron and scalar-relativistic (X2C), with density fitting and no counterpoise correction. The functionals are in x2c-TZVPPall with added diffuse functions, and the VV10 and rVV10 terms are evaluated on densities that were converged without them. CCSD(T) is on restricted Hartree–Fock orbitals in x2c-TZVPPall, with a frozen core, and without the empty natural orbitals that MP2 and HSE06 hardly fill. MP2 adds those orbitals and the step to x2c-QZVPPall with diffuse functions, without extrapolating. Whatever the cluster leaves out, such as most of a molecule's binding by dispersion, stays the hybrid's. As a test of the cut, the change from r²SCAN+rVV10 to HSE06-D3(BJ) in the barrier differs by 0.03 eV between cluster and slab, or 3% of that value. In six other cases, ωB97M-V's values on a cluster lay a mean 0.07 eV (6%) from its values on the whole slab in our DFT code, mostly binding more, and 0.19 eV (25%) for one adsorption.", "zero_point_terms": "They are harmonic, from the vibrations of 15 atoms at and around the reacting bonds, with all the others held. Each is for r²SCAN+rVV10's own states, and needn't suit a method whose value is between others. DFT's are from central differences of 0.03 Å, which soften the turning of an X–H, so that a free H₂'s or HF's reads up to about 200i cm⁻¹. "}, "known_errors": ["This sort of step missed our check against measurements. Against 4 measured apparent activation energies, of silanes with silica's OH and of water with Al–CH₃, with zero-point terms added, r²SCAN+rVV10 was off by 0.27 eV on average (31% of their mean size), and too low in 2. On the same structures the error was 0.26 eV (30%) in HSE06-D3(BJ), 0.28 eV (33%) in rev-vdW-DF2, 0.48 eV (56%) in RPBE. Of 5 differences over 0.3 eV between those cases, r²SCAN+rVV10 had the right sign in 3, and was off by 0.45 eV (55%) on average. One reference was measured in supercritical CO₂, and one is our slope through two measured rates. No barrier of a metal precursor, or on a nitride, was checked. As a rough test of energies, one molecule's ligand exchanges in r²SCAN+rVV10 released this share of a whole cycle's measured heat, which includes the film's condensation: 72% for Al₂O₃. These checks, and any counts of repeated searches, are from calculations in our DFT code, another code. On our DFT code's structures for 81 cases, VASP's barriers and energies differed from that code's by a mean 0.016 eV in r²SCAN+rVV10 (1.4% of their mean size), by 0.009 eV or less in HSE06-D3(BJ) and RPBE (under 1%), and by 0.031 eV in rev-vdW-DF2 (3%). In the 38 quickest of 64 cases that were repeated whole, r²SCAN+rVV10's values differed by a median 0.013 eV (1%). But three of those searches ended with another path or site, and had values up to fourfold, or 1.5 eV, apart.", "In 97 random steps of this kind, searched with one potential, a second search with twice the tries found a path more than 0.1 eV lower, or one with no barrier, in 16, where barriers averaged 0.9 eV. Three slower ones hadn't ended, and neither search can find a mechanism that wasn't among its routes.", "In our DFT code, a finer k-mesh moved barriers and reaction energies by under 0.01 eV on average (under 1%), and by 0.17 eV at most.", "Energies are electronic ones, extrapolated to no smearing, with no zero-point, thermal or entropy terms and no spin–orbit coupling. They hold for this slab and coverage, and the slab's size wasn't varied for this case."], "reacting_bonds": {"site_and_mechanism": "at an OH bonded to one Si, with that group's own hydrogen", "bonds_to_form": ["H109–C117", "Ga112–O105"], "bonds_to_break": ["O105–H109", "Ga112–C117"]}, "outcome": "One saddle was found on the path.", "values": [{"quantity": "barrier", "definition": "The energy of the saddle less that of the surface before the step. The path itself starts 0.21 eV above the latter, and no barrier between those two was calculated.", "eV": {"r²SCAN+rVV10": 1.09, "CCSD(T) on a cluster": 1.24, "HSE06-D3(BJ)": 1.09, "rev-vdW-DF2": 1.1, "RPBE": 1.04, "ωB97M-V on a cluster": 1.23}, "agreement": "The slab's 3 methods with dispersion span 0.01 eV, or 1% of r²SCAN+rVV10's value.", "zero_point_term_to_add_eV": {"r²SCAN+rVV10": -0.13}}, {"quantity": "reverse barrier", "definition": "The energy of the saddle less that of the path's end.", "eV": {"r²SCAN+rVV10": 1.38, "CCSD(T) on a cluster": 1.59, "HSE06-D3(BJ)": 1.39, "rev-vdW-DF2": 1.35, "RPBE": 1.51, "ωB97M-V on a cluster": 1.53}, "agreement": "The slab's 3 methods with dispersion span 0.04 eV, or 3% of r²SCAN+rVV10's value.", "zero_point_term_to_add_eV": {"r²SCAN+rVV10": -0.11}}, {"quantity": "reaction energy", "definition": "The energy of the products apart less that of the surface before the step. It's negative where the step releases energy. The surface after was relaxed from this path's end, and may not be in its lowest form.", "eV": {"r²SCAN+rVV10": -0.09, "CCSD(T) on a cluster": -0.18, "HSE06-D3(BJ)": -0.13, "rev-vdW-DF2": -0.12, "RPBE": -0.59, "ωB97M-V on a cluster": -0.11}, "agreement": "The slab's 3 methods with dispersion agree on the sign, and span 0.04 eV. RPBE, without dispersion, has the same sign as r²SCAN+rVV10.", "zero_point_term_to_add_eV": {"r²SCAN+rVV10": -0.06}}, {"quantity": "reaction energy to the lowest product found", "definition": "The same equation's energy, to the lowest product of a separate search over sites and conformers, which a learned potential proposed and DFT relaxed. No path to that product was calculated. This case's series take this value. Its route or site, before it relaxed: at an OH bonded to one Si, with that group's own hydrogen. In it O105 is bonded to Si82 and Ga112; Ga112 is bonded to O98, O105 and C113.", "eV": {"r²SCAN+rVV10": -0.26, "HSE06-D3(BJ)": -0.25, "rev-vdW-DF2": -0.28, "RPBE": -0.59}, "agreement": "The slab's 3 methods with dispersion agree on the sign, and span 0.03 eV, or 12% of r²SCAN+rVV10's value. RPBE, without dispersion, has the same sign as r²SCAN+rVV10."}, {"quantity": "reaction energy before anything leaves", "definition": "The energy of the path's end less that of the surface before the step.", "eV": {"r²SCAN+rVV10": -0.29, "CCSD(T) on a cluster": -0.35, "HSE06-D3(BJ)": -0.3, "rev-vdW-DF2": -0.26, "RPBE": -0.46, "ωB97M-V on a cluster": -0.3}, "agreement": "The slab's 3 methods with dispersion agree on the sign, and span 0.04 eV, or 14% of r²SCAN+rVV10's value. RPBE, without dispersion, has the same sign as r²SCAN+rVV10.", "zero_point_term_to_add_eV": {"r²SCAN+rVV10": -0.03}}, {"quantity": "desorption energy of what leaves", "definition": "The energy of the products apart less that of the path's end. It includes the surface's relaxation afterwards, and no barrier to it was searched for.", "eV": {"r²SCAN+rVV10": 0.19, "CCSD(T) on a cluster": 0.18, "HSE06-D3(BJ)": 0.17, "rev-vdW-DF2": 0.13, "RPBE": -0.12, "ωB97M-V on a cluster": 0.19}, "agreement": "The slab's 3 methods with dispersion agree on the sign, and span 0.06 eV, or 32% of r²SCAN+rVV10's value. RPBE, without dispersion, has the opposite sign to r²SCAN+rVV10.", "zero_point_term_to_add_eV": {"r²SCAN+rVV10": -0.03}}], "rate_constants": {"about": "log₁₀ of rates in s⁻¹ over one saddle at one site, by harmonic transition-state theory. Each takes its method's energies, and r²SCAN+rVV10's quantum vibrations of the atoms that the zero-point terms cover, with those under 50 cm⁻¹ raised to that. The spread is that of the methods with dispersion. It isn't the whole error, since tunnelling, other paths, anharmonic motion and the other atoms' entropy are left out. None is given where a barrier is too low for the theory, or from a molecule that the method binds by under 3kT. They haven't been checked against measurements, and aren't rates of growth or etching.", "tables": [{"of": "From the surface before the step over the saddle.", "rates": [{"celsius": 100, "log10_per_second": {"r²SCAN+rVV10": -0.7, "CCSD(T) on a cluster": -2.8, "HSE06-D3(BJ)": -0.7, "rev-vdW-DF2": -0.8, "RPBE": 0.0, "ωB97M-V on a cluster": -2.6}, "spread_in_decades": 2.1}, {"celsius": 200, "log10_per_second": {"r²SCAN+rVV10": 2.1, "CCSD(T) on a cluster": 0.5, "HSE06-D3(BJ)": 2.1, "rev-vdW-DF2": 2.0, "RPBE": 2.6, "ωB97M-V on a cluster": 0.6}, "spread_in_decades": 1.6}, {"celsius": 300, "log10_per_second": {"r²SCAN+rVV10": 3.9, "CCSD(T) on a cluster": 2.6, "HSE06-D3(BJ)": 3.9, "rev-vdW-DF2": 3.8, "RPBE": 4.3, "ωB97M-V on a cluster": 2.7}, "spread_in_decades": 1.3}, {"celsius": 400, "log10_per_second": {"r²SCAN+rVV10": 5.2, "CCSD(T) on a cluster": 4.0, "HSE06-D3(BJ)": 5.2, "rev-vdW-DF2": 5.1, "RPBE": 5.5, "ωB97M-V on a cluster": 4.1}, "spread_in_decades": 1.2}]}, {"of": "Backwards from the path's end over the saddle. The molecule can desorb instead, so this doesn't rank gases by how readily they react.", "rates": [{"celsius": 100, "log10_per_second": {"r²SCAN+rVV10": -6.3, "CCSD(T) on a cluster": -9.2, "HSE06-D3(BJ)": -6.5, "rev-vdW-DF2": -6.0, "RPBE": null, "ωB97M-V on a cluster": -8.3}, "spread_in_decades": 3.2}, {"celsius": 200, "log10_per_second": {"r²SCAN+rVV10": -2.7, "CCSD(T) on a cluster": -5.0, "HSE06-D3(BJ)": -2.9, "rev-vdW-DF2": null, "RPBE": null, "ωB97M-V on a cluster": -4.4}}, {"celsius": 300, "log10_per_second": {"r²SCAN+rVV10": -0.4, "CCSD(T) on a cluster": null, "HSE06-D3(BJ)": null, "rev-vdW-DF2": null, "RPBE": null, "ωB97M-V on a cluster": -1.8}}]}]}, "notes": ["HSE06-D3(BJ)'s exact exchange is on VASP's coarser grid (PRECFOCK = Fast). "], "states": {"about": "All of these are r²SCAN+rVV10's, unless a key names another method. An atom's number is its place in the cell, and a bonded neighbour is any atom within about 1.3 times the sum of the covalent radii, which at a saddle can be a mere contact. Energies count from the surface before the step, with any arriving gas far away. An imaginary wavenumber is from DFT's curvature along a direction that the optimiser's model gave, so its size is roughly a lower limit. Stiff vibrations are the harmonic ones above 1300 cm⁻¹, of the atoms around the reacting bonds alone. A slab's gap and edges are those of the whole thin slab at its k-points, surface states and underside included, so they aren't the material's own. Where a molecule has no bound empty level, its LUMO is a state of its box. The dipole is the whole cell's, and is positive where its positive end is on top. Bader's charges are from VASP's smooth valence density, in basins that critic2 found, and in tests lay up to 0.23 e from those of our DFT code (about 6% of Si's, and 10% of H's). ", "in_order": [{"state": "the surface before the step", "is": "a minimum", "energy_eV": 0.0, "lengths_Å": {"H109–C117": 2.67, "Ga112–O105": 3.91, "O105–H109": 0.97, "Ga112–C117": 1.95}, "bonded_neighbours_Å": {"O105": "H109 0.97, Si82 1.63", "H109": "O105 0.97", "Ga112": "O98 1.88, O104 2.24, C113 1.95, C117 1.95", "C117": "H118 1.09, H120 1.09, H119 1.09, Ga112 1.95"}, "bader_charges_e": {"O105": -1.49, "H109": 0.69, "Ga112": 1.48, "C117": -0.31}, "gap_eV": {"r²SCAN+rVV10": 5.27, "HSE06-D3(BJ)": 6.05}, "band_edges_from_the_vacuum_eV": {"r²SCAN+rVV10": {"highest_filled": -6.75, "lowest_empty": -1.49}, "HSE06-D3(BJ)": {"highest_filled": -7.37, "lowest_empty": -1.32}}, "dipole_e_Å": 0.03}, {"state": "the path's start", "is": "a minimum", "energy_eV": 0.21, "lengths_Å": {"H109–C117": 2.6, "Ga112–O105": 2.32, "O105–H109": 0.97, "Ga112–C117": 1.95}, "other_bonds_since_the_reactants": "O104–Ga112 parted"}, {"state": "the saddle", "is": "a saddle", "energy_eV": 1.09, "lengths_Å": {"H109–C117": 1.42, "Ga112–O105": 2.02, "O105–H109": 1.24, "Ga112–C117": 2.12}, "angles_deg": {"O105–H109–C117": 158, "Ga112–C117–H109": 59, "H109–O105–Ga112": 64, "C117–Ga112–O105": 78}, "imaginary_wavenumber_per_cm": 1265, "bonded_neighbours_Å": {"O105": "H109 1.24, Si82 1.62, Ga112 2.02", "H109": "O105 1.24, Ga112 1.85", "Ga112": "O98 1.81, O105 2.02, H109 1.85, C113 1.94, C117 2.12", "C117": "H120 1.09, H118 1.09, H119 1.10, Ga112 2.12"}, "bader_charges_e": {"O105": -1.46, "H109": 0.47, "Ga112": 1.63, "C117": -0.51}, "gap_eV": {"r²SCAN+rVV10": 5.75, "HSE06-D3(BJ)": 6.52}, "dipole_e_Å": 0.38, "other_bonds_since_the_reactants": "O104–Ga112 parted"}, {"state": "the path's end", "is": "a minimum", "energy_eV": -0.29, "lengths_Å": {"H109–C117": 1.09, "Ga112–O105": 1.8, "O105–H109": 2.55, "Ga112–C117": 2.99}, "bonded_neighbours_Å": {"O105": "Si82 1.60, Ga112 1.80", "H109": "C117 1.09", "Ga112": "O105 1.80, O98 1.80, C113 1.93", "C117": "H119 1.09, H120 1.09, H118 1.09, H109 1.09"}, "bader_charges_e": {"O105": -1.47, "H109": 0.0, "Ga112": 1.67, "C117": -0.03}, "gap_eV": {"r²SCAN+rVV10": 6.16, "HSE06-D3(BJ)": 7.12}, "dipole_e_Å": 0.33, "other_bonds_since_the_reactants": "O104–Ga112 parted"}, {"state": "the surface after the step", "is": "a minimum", "lengths_Å": {"Ga112–O105": 1.8}, "stiff_vibrations_per_cm": [1445, 1448, 3035, 3121, 3145, 3788], "bonded_neighbours_Å": {"O105": "Si82 1.60, Ga112 1.80", "Ga112": "O105 1.80, O98 1.80, C113 1.92"}, "bader_charges_e": {"O105": -1.46, "Ga112": 1.66}, "gap_eV": {"r²SCAN+rVV10": 6.09, "HSE06-D3(BJ)": 7.11}, "band_edges_from_the_vacuum_eV": {"r²SCAN+rVV10": {"highest_filled": -7.67, "lowest_empty": -1.59}, "HSE06-D3(BJ)": {"highest_filled": -8.51, "lowest_empty": -1.4}}, "dipole_e_Å": 0.27, "other_bonds_since_the_reactants": "O104–Ga112 parted"}, {"state": "the leaving gas", "is": "a molecule of CH₄", "lengths_Å": {"H109–C117": 1.09}, "bonded_neighbours_Å": {"H109": "C117 1.09", "C117": "H119 1.09, H109 1.09, H118 1.09, H120 1.09"}, "bader_charges_e": {"H109": -0.01, "C117": 0.06}, "homo_lumo_gap_eV": {"r²SCAN+rVV10": 9.67, "HSE06-D3(BJ)": 10.15}}]}, "structures": {"about": "Positions in Å of the reacting groups and the atoms that hold them, with the vacuum along +z. The slab is periodic in its plane, so two bonded atoms may be printed a cell apart. The minima and saddles are r²SCAN+rVV10's.", "the path's start": "Si82 3.41 2.70 12.72; O98 3.54 -1.33 13.82; O105 3.31 1.95 14.21; H109 3.95 2.30 14.84; Ga112 3.11 -0.15 15.17; C113 1.22 -0.23 15.68; C117 4.64 0.27 16.30; H118 4.85 -0.58 16.97; H119 5.54 0.45 15.72; H120 4.43 1.13 16.95", "the saddle": "Si82 3.40 2.67 12.76; O98 3.38 -1.29 13.78; O105 3.23 1.89 14.18; H109 4.09 1.48 14.97; Ga112 2.92 0.04 14.92; C113 1.28 -0.17 15.93; C117 4.68 0.62 15.93; H118 5.12 -0.38 15.85; H119 5.54 1.27 15.67; H120 4.41 0.84 16.96", "the path's end": "Si82 3.40 2.62 12.78; O98 3.29 -1.23 13.73; O105 3.19 1.82 14.15; H109 4.79 0.80 15.86; Ga112 2.60 0.19 14.61; C113 1.32 -0.13 16.02; C117 4.87 -0.05 16.55; H118 4.54 -0.97 16.07; H119 5.93 -0.16 16.79; H120 4.29 0.14 17.45"}, "run_times": ["search for the lowest product with the learned potential PET-MAD and D3(BJ), 2 runs (120 to 125 atoms): 371 to 633 s each on 16 vCPUs (AMD EPYC).", "first guesses at the step's saddles with the learned potential PET-MAD and D3(BJ), 2 runs (120 to 125 atoms): 324 to 718 s each on 16 vCPUs (AMD EPYC, Intel Xeon).", "relaxations with a learned potential, and not DFT, 2 runs (115 to 120 atoms): 22 to 46 s each on one shared H100.", "checks of the proposed structures with the learned potential PET-MAD and D3(BJ), 3 runs (120 to 125 atoms): 42 to 121 s each on 8 vCPUs (AMD EPYC).", "search for the step's paths with the learned potential PET-MAD and D3(BJ) (120 atoms): 4,478 s on 16 vCPUs (AMD EPYC).", "searches for saddles and their ends with a learned potential, and not DFT, 3 runs (120 atoms): 21 to 257 s each on one shared H100.", "single points of a molecule or a capped cluster in HSE06-D3(BJ), ωB97M-V, r²SCAN+rVV10, in a triple-zeta basis, in PySCF, 5 runs (5 to 23 atoms): 13 to 221 s each on 8 vCPUs (AMD EPYC, Intel Xeon).", "CCSD(T) of a molecule or a capped cluster in a triple-zeta basis, with MP2 in a quadruple-zeta one, in PySCF, 4 runs (18 to 23 atoms): 435 to 1,311 s each on 16 vCPUs (AMD EPYC, Intel Xeon).", "CCSD(T) of a molecule or a capped cluster in a triple-zeta basis, with MP2 in a quadruple-zeta one, in PySCF (5 atoms): 9 s on 8 vCPUs (Intel Xeon)."]}